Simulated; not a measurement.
{"formula": "Bi2CuO4", "space_group": "P4/ncc", "property": "core-level binding energy in X-ray photoemission", "of": {"line": "Bi 4f7/2"}, "method": {"name": "HSE06 without the valence electrons' spin–orbit coupling, with a core electron taken out of one atom in a supercell of 56 atoms, and the valence electrons relaxed (ΔSCF)", "program": "dft", "known_error": "In our tests without moments, this calculation in HSE06 put 15 measured lines of elements past Ti too low by 0.4 to 2.8 eV, so only differences between one element's crystals should be set against measurements."}, "notes": ["The spins were started in the crystal's antiferromagnetic order.", "Counted from the valence band's top, an energy tells as much of that top as of the atom's charge, and a spectrum that is counted from the Fermi level would lie higher.", "The energies are the calculation's own, with no measured line to set their scale. In the supercell, the DFT code's search for a lower state of the electrons was off. Satellites, vibrations and surfaces are left out.", "The remaining notes are on the crystal's structure and ground state.", "r²SCAN can choose the wrong magnetic order, or give one to a crystal that really has none."], "caution": "The crystal's structure or ground state is in some doubt; see the notes after the results.", "structure": {"origin_choice": 2, "cell": {"a": 8.497, "c": 5.849}, "sites": [["Bi", "8f", 0.0815, 0.9185, 0.25], ["Cu", "4c", 0.25, 0.25, 0.0772], ["O", "16g", 0.0488, 0.1439, 0.0895]], "relaxed_in": "r²SCAN", "starting_structure": "a measured one from the Crystallography Open Database"}, "values": {"binding_energy_from_the_valence_band_top_eV": 155.67, "counted_from": "the valence band's top"}, "ground_state": {"method": "r²SCAN", "program": "dft", "energy_above_hull_meV_per_atom": 0, "magnetic_order": "antiferromagnetic"}, "notes_on_the_results": {"notes": ["The same calculation in plain r²SCAN gives 157.75 eV. Part of that difference is the core's own, and alike in all of the element's crystals.", "The hole leaves the supercell charged. The DFT code adds 0.33 eV for its periodic images, with the electrons' permittivity of 6.2 to 6.9 that it gives in PBEsol+U.", "The remaining notes are on the crystal's structure and ground state.", "Without a U, the gap in r²SCAN of a compound with moments on an open d shell can be several times too narrow."]}, "run_times": {"this_property": ["HSE06 single point (28 atoms, 16 k-points, spin-polarised): 2.0 min on 16 vCPUs (AMD EPYC).", "PBEsol+U DFPT permittivity and Born charges with their ground state (28 atoms, 54 k-points, 96-point k-mesh for the field's response in a reduced basis, spin-polarised): 7.4 min on 16 vCPUs (AMD EPYC).", "pydefect, image-charge correction: 1 s on 4 vCPUs (AMD EPYC).", "HSE06 ΔSCF core-level binding energy from a ground state and a core-hole run (56 atoms, 2×2×2 k-mesh, spin-polarised): 38 min on 32 vCPUs (Intel Xeon).", "r²SCAN single point (28 atoms, 16 k-points, spin-polarised): 16 s on 4 vCPUs (AMD EPYC).", "r²SCAN ΔSCF core-level binding energy from a ground state and a core-hole run (56 atoms, 2×2×2 k-mesh, spin-polarised): 2.1 min on 16 vCPUs (AMD EPYC).", "Together these used 23 vCPU-hours."]}}